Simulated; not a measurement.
{"formula": "Ge3N4", "space_group": "Fd-3m", "property": "Seebeck coefficient against doping and temperature", "of": {"carriers": "electrons"}, "method": {"name": "Boltzmann equation at a constant relaxation time, on HSE06's bands with spin–orbit coupling", "program": "The DFT code and BoltzTraP2 26.3.1", "known_error": "In our only tests with gaps over 1 eV in r²SCAN, on three oxides and TiCoSb, whose gaps reach 2.2 eV, it fell short of all 14 measured coefficients, typically by a third. Our tests had bands that were fitted to HSE06's levels at fewer k-points."}, "notes": ["Each mass is that of one parabolic band with as many electrons and the same conductivity or Seebeck coefficient.", "While one sign of carrier conducts, the coefficient depends on how the relaxation time changes with energy, and not on its length. The second set of values has scattering in proportion to the density of states, which in doped crystals missed measurements by more, nearly always falling short, and sometimes had the wrong sign.", "The highest power factor is sought among the dopings of 10¹⁷ to 10²¹ per cm³ that give the coefficient the carriers' own sign, and leave the Fermi level within 0.5 eV of the gap.", "Doping only moves the Fermi level in the static crystal's bands, which is crude at 10²¹ per cm³. Phonon drag and polarons are left out, and whether the crystal can be so doped or so heated isn't calculated.", "The remaining notes are on the crystal's structure and ground state.", "The gap in r²SCAN is typically 20 to 30% too narrow, by our tests."], "caution": "The crystal's structure or ground state is in some doubt; see the notes after the results.", "values": {"net_doping_per_cm3": [1e+18, 1e+19, 1e+20, 1e+21], "seebeck_coefficient_microvolt_per_K": {"300 K": [-449, -261, -105, -28], "600 K": [-555, -359, -176, -55], "900 K": [-613, -416, -226, -80]}, "seebeck_coefficient_with_scattering_by_density_of_states_microvolt_per_K": {"300 K": [-354, -178, -72, -17], "600 K": [-482, -290, -128, -33], "900 K": [-548, -352, -172, -49]}, "conductivity_over_relaxation_time_1e18_per_ohm_m_s": {"300 K": [0.068, 0.68, 6.9, 69], "600 K": [0.069, 0.69, 6.9, 69], "900 K": [0.069, 0.69, 6.9, 68]}, "fermi_level_above_the_conduction_band_bottom_eV": {"300 K": [-0.06, 0.01, 0.11, 0.44], "600 K": [-0.18, -0.06, 0.09, 0.44], "900 K": [-0.33, -0.15, 0.05, 0.43]}, "conductivity_mass_in_electron_masses": {"300 K": [0.41, 0.41, 0.41, 0.41], "600 K": [0.41, 0.41, 0.41, 0.41], "900 K": [0.41, 0.41, 0.41, 0.41]}, "seebeck_mass_in_electron_masses": {"300 K": [0.71, 0.75, 0.82, 0.94], "600 K": [0.81, 0.81, 0.83, 0.93], "900 K": [0.84, 0.84, 0.86, 0.93]}, "highest_power_factor_over_relaxation_time_1e10_W_per_m_K2_s": {"300 K": 7.7, "600 K": 23, "900 K": 46}, "doping_at_that_power_factor_per_cm3": {"300 K": 8e+19, "600 K": 3e+20, "900 K": 5e+20}, "seebeck_coefficient_at_that_power_factor_microvolt_per_K": {"300 K": -118, "600 K": -105, "900 K": -111}, "gap_of_these_bands_eV": 3.41}, "structure": {"origin_choice": 2, "cell": {"a": 8.215}, "sites": [["Ge", "8a", 0.125, 0.125, 0.125], ["Ge", "16d", 0.5, 0.5, 0.5], ["N", "32e", 0.2581, 0.2581, 0.2581]], "relaxed_in": "r²SCAN", "starting_structure": "a calculated one from the Materials Project"}, "ground_state": {"method": "r²SCAN", "program": "dft", "energy_above_hull_meV_per_atom": 108, "magnetic_order": "none"}, "notes_on_the_results": {"notes": ["HSE06's levels were calculated at every k-point. A rough fit to them, from r²SCAN's bands, served only to choose the first of those k-points.", "The bands have a gap of 3.41 eV, against a gap of 2.66 eV in r²SCAN with spin–orbit coupling.", "Within 0.3 eV of their bottom, the conduction bands have minima at Γ (one valley), at Γ (one valley, shared by 2 bands, 0.04 eV higher) and at Γ (one valley, 0.26 eV higher).", "The sums count the calculated bands' states within 1.2 eV of the band edges, with BoltzTraP2's limit on the Fermi function's argument (fd._FD_XMAX) set to 60. For the second set, our script finds the mean squared velocity at each energy in bins of 0.005 meV, on up to eight randomly shifted k-meshes.", "BoltzTraP2 interpolated the bands from 208 k-points that symmetry leaves distinct, and misses further points near the edges by about 2 meV. As a check, the sums were repeated with those further points in the interpolation, with other random shifts. That changes the given tables of Seebeck coefficients and conductivities by 1% or less, with a coefficient's size taken as at least 86 μV/K and at most 500.", "The remaining notes are on the crystal's structure and ground state.", "The crystal lies 108 meV per atom above another structure of this formula, one from the Materials Project in space group P31c."]}, "run_times": {"this_property": ["r²SCAN+SOC single point with band energies, 4 runs (14 atoms, 4×4×4 k-mesh): from 7 s (bands at 20 k-points) to 22 s (bands at 100 k-points) on 16 vCPUs (AMD EPYC), summing to 58 s.", "r²SCAN+SOC single point with band energies, 2 runs (14 atoms, 4×4×4 k-mesh, bands at 4 k-points): 12 to 13 s each on 4 vCPUs (AMD EPYC).", "Gaussian-process model of a hybrid's correction to the bands, 4 runs: 1 to 2 s each on 4 vCPUs (Intel Xeon), summing to 7 s.", "HSE06+SOC single point with band energies, 5 runs (14 atoms, 3×3×3 k-mesh, light settings): from 65 s (bands at 12 k-points) to 6.8 min (bands at 122 k-points) on 16 vCPUs, summing to 16 min.", "BoltzTraP2, band interpolation and Boltzmann transport, 2 runs (14 atoms, 13 bands): 36 s (208 irreducible k-points) and 36 s (244 irreducible k-points) on 4 vCPUs (AMD EPYC).", "BoltzTraP2, band interpolation and search for valleys (14 atoms, 13 bands, 208 irreducible k-points): 8 s on 4 vCPUs (AMD EPYC).", "Together these used 4.7 vCPU-hours."]}}